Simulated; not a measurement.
{"formula": "Ni2IrSi", "space_group": "Fmmm", "property": "electric field gradients and quadrupole couplings", "method": {"name": "r²SCAN", "program": "our DFT code", "known_error": "These runs use our DFT code's usual PAW data, as the ground state did."}, "notes": ["The gradients are for atoms at rest. Vzz is the tensor's principal value of largest size. A coupling is the size of eQVzz/h, for the isotope's tabulated quadrupole moment Q (Stone, IAEA, INDC(NDS)-0833, 2021). A site's number counts its element's sites in the structure's order.", "Spin–orbit coupling is left out, which can move the gradients at and beside Ir. In our tests it moved some heavy elements' by next to nothing, and Bi's in Bi₂Se₃ by over half.", "The gradients are those of the magnetic state, whose order, uneven filling of the orbitals or slight distortion can give a site a gradient or an asymmetry that the structure's symmetry forbids. Where it makes a site's atoms differ, the largest is given. An NQR line leaves out the hyperfine field of that order, which would split it."], "caution": "Some of these results are doubtful; see the notes after them.", "values": {"sites": {"Ni1": {"Vzz_1e21_V_per_m2": -2.0, "asymmetry": 0.93, "isotope": "61Ni", "quadrupole_coupling_size_MHz": 7.83, "highest_NQR_line_MHz": 4.44}, "Ni2": {"Vzz_1e21_V_per_m2": -3.27, "asymmetry": 0.42, "isotope": "61Ni", "quadrupole_coupling_size_MHz": 12.8, "highest_NQR_line_MHz": 6.58}, "Ir": {"Vzz_1e21_V_per_m2": -7.92, "asymmetry": 0.56, "Vzz_axis": "along c", "isotope": "191Ir", "quadrupole_coupling_size_MHz": 156, "highest_NQR_line_MHz": 82.0}, "Si": {"Vzz_1e21_V_per_m2": -1.92, "asymmetry": 0.75}}}, "structure": {"cell": {"a": 6.801, "b": 7.263, "c": 7.555}, "sites": [["Ni", "8f", 0.25, 0.25, 0.25], ["Ni", "8i", 0, 0, 0.2169], ["Ir", "8g", 0.2936, 0, 0], ["Si", "8h", 0, 0.2273, 0]], "relaxed_in": "r²SCAN", "starting_structure": "a calculated one from the Alexandria database"}, "ground_state": {"method": "r²SCAN", "program": "our DFT code", "energy_above_hull_meV_per_atom": 19, "magnetic_order": "ferromagnetic", "kind_of_order_is_decided_in_this_method": false}, "notes_on_the_results": {"notes": ["By Löwdin's projections in our DFT code, Ir's d orbitals hold 8.12 electrons, and dxy + dx²−y² − (dxz + dyz)/2 − dz² is −0.05, with z along the axis of Vzz. These counts move charge from anions to cations, so they compare only between sites with like neighbours, and to about 0.03 electron. A positive imbalance makes Vzz more positive, but uneven p orbitals, which aren't counted, often outweigh it.", "The gradient at Ir is less sure than the known error says.", "The gradient at Ni1 and Ni2 is less sure than the known error says. In our repeats of gradients over 0.3 × 10²¹ V/m² that passed our other checks, our DFT code's and VASP's sizes differed by over a quarter at 17 of 48 sites of Ni, against 4% of the sites of most other elements.", "At Ni1, Ni2 and Si, a coarser mesh of k-points may change the gradient by up to a quarter, or by 0.04 × 10²¹ V/m² where it is small.", "Where the asymmetry is near 1, Vzz's sign and axis say little.", "The remaining notes are on the crystal's structure and ground state.", "The magnetic order is undecided, since the lowest states are too close to rank with confidence. DFT often gives a metal weak moments that the real one lacks, so this one's may not be real."]}, "run_times": {"this_property": ["Our DFT code, r²SCAN single point with electric field gradients (8 atoms, 17×17×17 k-mesh, spin-polarised): 1.9 min on 16 vCPUs (Intel Xeon).", "Our DFT code, r²SCAN single point with electric field gradients on a coarser k-mesh as a check (8 atoms, 13×13×13 k-mesh, spin-polarised): 99 s on 16 vCPUs (Intel Xeon).", "Our DFT code, r²SCAN single point (8 atoms, 10×10×10 k-mesh, spin-polarised): 37 s on 16 vCPUs (AMD EPYC).", "Together these used 66 vCPU-minutes."]}}